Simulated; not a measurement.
{"formula": "Li6CuB4O10", "space_group": "P1", "property": "band gap and magnetic moments under pressure", "method": {"name": "r²SCAN, from cells of slightly less and more volume with the shape and atoms relaxed, at 0 K", "program": "dft", "known_error": "In our tests of r²SCAN on nine mostly stiff crystals without moments, the gap's dE/d ln V was on average 1.0 eV from the measured one and its dE/dP 7 meV per GPa, though a soft crystal's error per GPa can be many times that, and those tests say nothing of a magnet's slopes."}, "notes": ["The remaining notes are on the crystal's structure and ground state.", "A real form can lie above another if it is made at high pressure or temperature. DFT can also misrank two forms, as r²SCAN puts rutile above anatase, and hcp Co above bcc.", "r²SCAN can choose the wrong magnetic order, or give one to a crystal that really has none."], "caution": "The crystal's structure or ground state is in some doubt; see the notes after the results.", "structure": {"cell": {"a": 4.689, "b": 6.274, "c": 7.202, "alpha": 80.88, "beta": 71.39, "gamma": 76.6}, "sites": [["Li", "1a", 0, 0, 0], ["Li", "1a", 0.0281, 0.5998, 0.1906], ["Li", "1a", 0.0776, 0.4661, 0.904], ["Li", "1a", 0.5846, 0.2615, 0.8425], ["Li", "1a", 0.6532, 0.7758, 0.7819], ["Li", "1a", 0.8766, 0.4643, 0.5646], ["Cu", "1a", 0.8843, 0.9554, 0.4025], ["B", "1a", 0.2666, 0.1688, 0.6193], ["B", "1a", 0.353, 0.6477, 0.5507], ["B", "1a", 0.4153, 0.239, 0.2398], ["B", "1a", 0.5209, 0.7458, 0.178], ["O", "1a", 0.0229, 0.2285, 0.7775], ["O", "1a", 0.0476, 0.7188, 0.5718], ["O", "1a", 0.2108, 0.2489, 0.436], ["O", "1a", 0.2314, 0.8384, 0.1726], ["O", "1a", 0.3036, 0.3464, 0.0934], ["O", "1a", 0.4602, 0.5532, 0.7036], ["O", "1a", 0.5425, 0.0529, 0.6357], ["O", "1a", 0.5765, 0.6592, 0.3631], ["O", "1a", 0.7059, 0.128, 0.2134], ["O", "1a", 0.7723, 0.7213, 0.019]], "relaxed_in": "r²SCAN", "starting_structure": "a measured one from the Crystallography Open Database"}, "values": {"gap_slope_with_pressure_meV_per_GPa": null, "gap_slope_with_log_volume_eV": null, "least_direct_gap_slope_with_log_volume_eV": null, "log_moment_slope_with_log_volume": null, "hydrostatic_bulk_modulus_GPa": null}, "ground_state": {"method": "r²SCAN", "program": "dft", "energy_above_hull_meV_per_atom": 43, "band_gap_eV": 1.9, "magnetic_order": "ferromagnetic", "kind_of_order_is_decided_in_this_method": false}, "notes_on_the_results": {"notes": ["Under pressure the cell's shape doesn't follow smoothly, so the numbers that follow may be far off, and don't count as results. With 2% less and more volume (steps of 0.02 in ln V), and the shape and atoms relaxed, in the same magnetic order, the pressure changes by +1.01 and +0.44 GPa, which is a bulk modulus of 14.3 GPa. Each 1% of volume changes a by 0.27%, b by 0.75% and c by 0.18%, and the angles too. The r²SCAN gap changes by +7 meV when squeezed and by −14 meV when stretched, so dE/d ln V is −0.53 eV and dE/dP is 37.0 meV per GPa. The least direct gap changes by −16 meV when squeezed and by +97 meV when stretched. Those make no single slope. The squeezed side alone gives a dE/d ln V of 0.79 eV and the stretched side 4.83, and neither counts as a result. The integral of the spin density's size, which is 0.05 μB per atom, changes by −0.18% when squeezed and by +0.56% when stretched, so d ln m/d ln V is 0.18. The net moment doesn't change.", "The remaining notes are on the crystal's structure and ground state.", "The crystal's relaxation moved far from the starting structure.", "Another structure of this formula, one from the Materials Project in space group P-1, lies 32 meV per atom below the crystal.", "The magnetic order is undecided, since the lowest states are too close to rank with confidence.", "Without a U, the gap in r²SCAN of a compound with moments on an open d shell can be several times too narrow."]}, "run_times": {"this_property": ["r²SCAN relaxation in a fixed cell, 11 runs (21 atoms, 224 k-points, spin-polarised): from 62 s (4 steps) to 2.4 min (12 steps) on 16 vCPUs (AMD EPYC), summing to 15 min.", "r²SCAN single point with band energies, 3 runs (21 atoms, 224 k-points, spin-polarised): from 34 s (bands at 105 k-points) to 41 s (bands at 76 k-points) on 16 vCPUs (AMD EPYC), summing to 1.9 min.", "Together these used 4.5 vCPU-hours."]}}